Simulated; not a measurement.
{"formula": "Fe2CrO5", "space_group": "C2/c", "property": "Bader charges", "method": {"name": "r²SCAN+U (U = 2.5 eV on Fe and 1 eV on Cr), with Bader's analysis of the density", "program": "our DFT code", "known_error": "In our tests on over 100 crystals, our DFT code's and VASP's mean charges of an element differed by 0.01 e in the median, and by about 0.3 e at most, in perchlorates, where our DFT code's match a calculation with all the electrons."}, "notes": ["Sites are numbered by element in the order of the structure's list, and are given only where an element's atoms differ by 0.05 e or more.", "A Bader charge is not an oxidation state: in a salt it's usually smaller, and in an alloy it also counts how the atoms share the space.", "Our own script averages the atoms' charges, and gives any maximum of the density on a bond between two like atoms of a non-metal or metalloid to those atoms.", "The remaining notes are on the crystal's structure and ground state.", "In our tests on oxides, the gap in r²SCAN with a U missed measured ones by 0.5 eV on average, and was about as often too wide as too narrow.", "r²SCAN+U can choose the wrong magnetic order, or give one to a crystal that really has none."], "caution": "The crystal's structure or ground state is in some doubt; see the notes after the results.", "values": {"mean_charges_e": {"Fe": 1.92, "Cr": 2.1, "O": -1.19}, "charges_of_unlike_sites_e": {"O1": -1.18, "O2": -1.23, "O3": -1.15}, "mean_basin_volumes_Å3": {"Fe": 7.7, "Cr": 6.8, "O": 11.8}}, "structure": {"cell": {"a": 10.063, "b": 5.015, "c": 6.918, "beta": 111.61}, "sites": [["Fe", "8f", 0.1343, 0.4916, 0.2289], ["Cr", "4a", 0, 0, 0], ["O", "4e", 0, 0.8217, 0.25], ["O", "8f", 0.0833, 0.3359, 0.4531], ["O", "8f", 0.18, 0.1445, 0.145]], "relaxed_in": "r²SCAN+U (U = 2.5 eV on Fe and 1 eV on Cr)", "starting_structure": "a calculated one from the Alexandria database"}, "ground_state": {"method": "r²SCAN+U", "program": "our DFT code", "energy_above_hull_meV_per_atom": 60, "magnetic_order": "antiferromagnetic"}, "notes_on_the_results": {"notes": ["The remaining notes are on the crystal's structure and ground state.", "Learned potentials relaxed some other structures of this formula and put them higher, and DFT didn't calculate them, so one may still be lower.", "In its magnetic order, a distortion shifts atoms by up to 0.03 Å, which is averaged out in the structure that is given."]}, "run_times": {"this_property": ["Our DFT code, r²SCAN+U single point with Bader charges (32 atoms, 120 k-points, spin-polarised): 2.3 min on 16 vCPUs (AMD EPYC)."]}}